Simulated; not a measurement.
{"formula": "MgNbRuRh", "space_group": "F-43m", "property": "Bader charges", "method": {"name": "r²SCAN, with Bader's analysis of the density", "program": "our DFT code", "known_error": "In our tests on over 100 crystals, our DFT code's and VASP's mean charges of an element differed by 0.01 e in the median, and by about 0.3 e at most, in perchlorates, where our DFT code's match a calculation with all the electrons."}, "notes": ["A Bader charge is not an oxidation state: in a salt it's usually smaller, and in an alloy it also counts how the atoms share the space.", "Our own script averages the atoms' charges, and gives any maximum of the density on a bond between two like atoms of a non-metal or metalloid to those atoms.", "Electrons between the atoms, as in an electride, count as an atom's unless the density has a maximum there."], "structure": {"cell": {"a": 6.234}, "sites": [["Mg", "4a", 0, 0, 0], ["Nb", "4b", 0.5, 0.5, 0.5], ["Ru", "4c", 0.25, 0.25, 0.25], ["Rh", "4d", 0.75, 0.75, 0.75]], "relaxed_in": "r²SCAN", "starting_structure": "a calculated one from the Open Quantum Materials Database"}, "values": {"mean_charges_e": {"Mg": 1.59, "Nb": 1.25, "Ru": -1.36, "Rh": -1.48}, "mean_basin_volumes_Å3": {"Mg": 4.9, "Nb": 13.5, "Ru": 21.1, "Rh": 21.1}}, "ground_state": {"method": "r²SCAN", "program": "our DFT code", "energy_above_hull_meV_per_atom": 2, "magnetic_order": "none"}, "run_times": {"this_property": ["Our DFT code, r²SCAN single point with Bader charges (4 atoms, 15×15×15 k-mesh): 13 s on 4 vCPUs (AMD EPYC)."]}}